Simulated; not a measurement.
{"formula": "C24H18Cl4N2O8", "space_group": "P-1", "property": "refractive index and optical absorption", "method": {"name": "r²SCAN+rVV10 by independent particles, moved to HSE06's gap, without excitons, local fields, phonons or spin–orbit coupling", "program": "dft", "known_error": "In our tests on three crystals of molecules or rare-gas atoms the refractive index was 6 to 9% too high, partly because their relaxed cells are denser than the measured ones."}, "notes": ["Local fields, which are strong in a molecule or a molecular ion, would lower the index most along its bonds, and can halve the birefringence, though they hardly changed a carbonate's.", "The onsets rest on HSE06's gap, which is too narrow in such crystals, and leave out excitons, which lower a real edge and so take back much of that error, or reverse it. In our two tests, that gap lay 0.3 and 0.4 eV above the measured edge of absorption.", "Coordinates of k are in the reciprocal axes of the conventional cell."], "caution": "The crystal's structure or ground state is in some doubt; see the notes after the results.", "values": {"refractive_index_at_long_wavelengths": 1.89, "electronic_permittivity": 3.57, "refractive_index_at_589_nm": 1.99, "refractive_index_at_589_nm_by_polarisation": {"at 47° from a": 1.67, "at 23° from b": 2.06, "at 23° from c": 2.2}, "birefringence_at_long_wavelengths": 0.446, "birefringence_at_589_nm": 0.531, "abbe_number": null, "onset_of_direct_absorption_at_1_per_μm_eV": 1.6, "onset_above_band_gap_eV": 0.03, "onset_of_direct_absorption_at_10_per_μm_eV": 3.24, "direct_absorption_at_589_nm_per_μm": 0, "efficiency_of_an_ideal_solar_cell_0.5_μm_thick_by_direct_absorption_percent": 9.3}, "structure": {"cell": {"a": 4.975, "b": 9.325, "c": 13.137, "alpha": 96.86, "beta": 100.05, "gamma": 104.4}, "sites": [["C", "2i", 0.0172, 0.388, 0.3719], ["C", "2i", 0.0487, 0.0942, 0.9212], ["C", "2i", 0.0918, 0.5536, 0.2382], ["C", "2i", 0.1154, 0.8715, 0.994], ["C", "2i", 0.1379, 0.0205, 0.4123], ["C", "2i", 0.141, 0.4314, 0.2808], ["C", "2i", 0.1371, 0.1003, 0.5978], ["C", "2i", 0.1508, 0.9684, 0.9198], ["C", "2i", 0.2598, 0.1156, 0.5132], ["C", "2i", 0.3067, 0.3526, 0.235], ["C", "2i", 0.3682, 0.5234, 0.1142], ["C", "2i", 0.4227, 0.3989, 0.1515], ["H", "2i", 0.0365, 0.3793, 0.733], ["H", "2i", 0.1057, 0.7298, 0.645], ["H", "2i", 0.1225, 0.5438, 0.6093], ["H", "2i", 0.1531, 0.1596, 0.7496], ["H", "2i", 0.1548, 0.6843, 0.1248], ["H", "2i", 0.1852, 0.4023, 0.4412], ["H", "2i", 0.3428, 0.2537, 0.2648], ["H", "2i", 0.4505, 0.5724, 0.0518], ["H", "2i", 0.4498, 0.6624, 0.885], ["O", "2i", 0.0796, 0.1867, 0.8586], ["O", "2i", 0.2063, 0.7592, 0.9964], ["O", "2i", 0.2431, 0.0308, 0.3351], ["O", "2i", 0.2454, 0.1888, 0.6877], ["N", "2i", 0.2034, 0.5949, 0.1574], ["Cl", "2i", 0.3458, 0.9341, 0.8267], ["Cl", "2i", 0.428, 0.7472, 0.4769]], "relaxed_in": "r²SCAN+rVV10", "starting_structure": "a measured one from the Crystallography Open Database"}, "ground_state": {"method": "r²SCAN+rVV10", "program": "dft", "energy_above_hull_meV_per_atom": 290, "magnetic_order": "none"}, "notes_on_the_results": {"notes": ["Every transition is moved up by 0.75 eV, which makes the least direct gap 1.60 eV, as in HSE06. The band gap in HSE06 is 1.57 eV, and without phonons nothing is absorbed between the two.", "The transition across r²SCAN+rVV10's least direct gap, at a point near k = (−0.37, 0.45, 0.46), is weak: its Kane energy 2|p|²/m is 0.01 eV, as a mean over polarisations. The first transition at that point whose mean Kane energy is 1 eV or more lies 1.73 eV higher.", "Some polarisation reaches 1 per μm at 1.60 eV, and each has done so by 3.07 eV. But they don't all reach it at once until 3.58 eV.", "Up to 9 eV, the mean ε₂, smoothed by 0.1 eV, has 5 peaks, of which the lowest in energy and the most prominent are 0.28 at 2.6 eV, 4.8 at 3.5 eV, 4.5 at 6.0 eV and 2.0 at 7.4 eV.", "The mean index rises by 0.1212 from 656 to 486 nm, for an Abbe number of 8.2, which doesn't count, since the crystal absorbs at or near those wavelengths.", "Sunlight (AM1.5G) offers 26.5 mA/cm² above the band gap of 1.57 eV, of which a film 500 nm thick on a mirror, with no reflection at its front, absorbs 8.1. With only the radiative loss of a perfect absorber with that gap, a film's efficiency would be 9.3%.", "The remaining notes are on the crystal's structure and ground state.", "In our tests on crystals of molecules, so narrow a gap in r²SCAN+rVV10 was typically 25 to 40% narrower than HSE06's, which may itself be too narrow."]}, "run_times": {"this_property": ["HSE06 single point with band energies (56 atoms, 24 k-points, bands at 6 k-points): 1.7 min on 32 vCPUs (Intel Xeon).", "r²SCAN+rVV10 single point with independent-particle optics (56 atoms, 64 k-points, 237 bands, k·p interpolation between the k-points): 97 s on 16 vCPUs (Intel Xeon).", "r²SCAN+rVV10 single point with independent-particle optics (56 atoms, 64 k-points, 1 k-point for the optics, 68 empty bands): 57 s on 16 vCPUs (Intel Xeon).", "Together these used 94 vCPU-minutes."]}}